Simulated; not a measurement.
{"formula": "Sc6MnSn2", "space_group": "P-62m", "property": "electric field gradients and quadrupole couplings", "method": {"name": "r²SCAN", "program": "dft", "known_error": "In our tests on 74 crystals, none a known magnet or with a U, 83 quadrupole couplings lay typically 10% from the measured ones, but small ones can be far off, and in four salts with nearly degenerate d orbitals Fe's Mössbauer splittings were mostly 1.6 to 3 times too large."}, "notes": ["The gradients are for atoms at rest. Vzz is the tensor's principal value of largest size. A coupling is the size of eQVzz/h, for the isotope's tabulated quadrupole moment Q (Stone, IAEA, INDC(NDS)-0833, 2021). A site's number counts its element's sites in the structure's order.", "Spin–orbit coupling is left out, which can move the gradients at and beside Sn. In our tests it moved some heavy elements' by next to nothing, and Bi's in Bi₂Se₃ by over half.", "The gradients are those of the magnetic state, whose order, uneven filling of the orbitals or slight distortion can give a site a gradient or an asymmetry that the structure's symmetry forbids. Where it makes a site's atoms differ, the largest is given. An NQR line leaves out the hyperfine field of that order, which would split it.", "The remaining notes are on the crystal's structure and ground state.", "r²SCAN can give a metal moments that are too large, or that the real one lacks, and can choose the wrong order."], "caution": "Some of these results are doubtful; see the notes after them.", "values": {"sites": {"Sc1": {"Vzz_1e21_V_per_m2": -0.94, "asymmetry": 0.76, "Vzz_axis": "at right angles to c (towards a neighbouring Mn)", "isotope": "45Sc", "quadrupole_coupling_size_MHz": 4.99, "highest_NQR_line_MHz": 1.0}, "Sc2": {"Vzz_1e21_V_per_m2": -1.14, "asymmetry": 0.5, "Vzz_axis": "at right angles to c", "isotope": "45Sc", "quadrupole_coupling_size_MHz": 6.08, "highest_NQR_line_MHz": 1.27}, "Mn": {"Vzz_1e21_V_per_m2": 4.61, "asymmetry": 0.0, "isotope": "55Mn", "quadrupole_coupling_size_MHz": 36.8, "highest_NQR_line_MHz": 11.0}, "Sn": {"Vzz_1e21_V_per_m2": 8.63, "asymmetry": 0.0}}}, "structure": {"cell": {"a": 7.732, "c": 3.997}, "sites": [["Sc", "3f", 0.4013, 0, 0], ["Sc", "3g", 0.757, 0, 0.5], ["Mn", "1a", 0, 0, 0], ["Sn", "2d", "1/3", "2/3", 0.5]], "relaxed_in": "r²SCAN", "starting_structure": "a calculated one from the Alexandria database"}, "ground_state": {"method": "r²SCAN", "program": "dft", "energy_above_hull_meV_per_atom": 16, "magnetic_order": "ferrimagnetic"}, "notes_on_the_results": {"notes": ["At Mn and Sn, a coarser mesh of k-points may change the gradient by up to a quarter, or by 0.04 × 10²¹ V/m² where it is small."]}, "run_times": {"this_property": ["r²SCAN single point with electric field gradients, 2 runs (9 atoms, spin-polarised): 79 s (1,296 k-points) and 1.9 min (2,541 k-points) on 16 vCPUs (AMD EPYC)."]}}